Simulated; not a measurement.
{"formula": "La4AsPTe2", "space_group": "P2/m", "property": "relaxed structure and formation energy", "method": {"name": "r²SCAN+rVV10", "program": "dft", "known_error": "On compounds with a large volume per atom in our tests, it missed measured formation enthalpies by 0.06 eV per atom and volumes by 1.7% on average. Its competing phases and elements may have used one too. Put on one zero, their energies agreed within 0.13 meV per atom in nine of ten, but about one magnetic run in fifty ended in another state."}, "notes": ["A learned potential took the relaxation's first steps, and DFT finished it. No distortion of lower symmetry was looked for, except any that an order of spins or orbitals brings, so the crystal may be unstable against one.", "The values with spin–orbit coupling rest on a further run, with no atom moved. All the others leave it out.", "The hull is built from a list of measured and predicted phases of these elements, in the same method. Most of those were relaxed by a learned potential and then loosely by DFT, which in a few left the potential's cell as it was.", "The states at the Fermi level are averaged over about 0.1 eV.", "A label such as La1 counts that element's sites, in the structure's order.", "The formation energy is relative to double hcp La, grey As, black P (measured enthalpies usually start from red P or else from white P, which lies higher) and trigonal Te.", "Our list of phases has no other structure of this formula, so none was compared."], "values": {"formation_energy_eV_per_atom": -1.909, "energy_above_hull_meV_per_atom": 0, "cohesive_energy_eV_per_atom": 5.48, "band_gap_eV": 0.0, "states_at_fermi_level_per_eV_per_atom": 0.44, "unenhanced_sommerfeld_coefficient_mJ_per_K2_per_mol_of_atoms": 1.03, "density_g_per_cm3": 6.14, "volume_Å3_per_atom": 31.0, "magnetic_order": "none", "formation_energy_with_spin_orbit_eV_per_atom": -1.907, "band_gap_with_spin_orbit_eV": 0.0, "states_at_fermi_level_with_spin_orbit_per_eV_per_atom": 0.44, "dimensions_of_bonding": 3, "is_polar": false, "nearest_neighbours_Å": {"La–P": 3.0, "La–As": 3.04, "La–Te": 3.26}, "neighbours": {"La1": "2 P at 3.00 Å, 1 As at 3.04 Å and 3 Te (1 at 3.26 and 2 at 3.29 Å) [LaP₂AsTe₃ octahedron, angles 84 to 94°]", "La2": "1 P at 3.00 Å, 2 As at 3.04 Å and 3 Te (2 at 3.26 and 1 at 3.29 Å) [LaPAs₂Te₃ octahedron, angles 84 to 94°]", "As": "6 La at 3.04 Å", "P": "6 La at 3.00 Å", "Te1": "6 La at 3.29 Å", "Te2": "6 La at 3.26 Å"}, "lowest_mixture_of_other_formulas": [{"formula": "La2AsTe", "space_group": "R-3m", "share_of_atoms": 0.5, "formation_energy_eV_per_atom": -1.906, "structure_is_from": "Alexandria"}, {"formula": "La2PTe", "space_group": "R-3m", "share_of_atoms": 0.5, "formation_energy_eV_per_atom": -1.913, "structure_is_from": "Alexandria"}], "energy_above_that_mixture_meV_per_atom": 0}, "structure": {"cell": {"a": 7.619, "b": 4.395, "c": 7.829, "beta": 108.88}, "sites": [["La", "2m", 0.2644, 0, 0.7807], ["La", "2n", 0.2446, 0.5, 0.2218], ["As", "1a", 0, 0, 0], ["P", "1e", 0.5, 0.5, 0], ["Te", "1f", 0, 0.5, 0.5], ["Te", "1g", 0.5, 0, 0.5]], "relaxed_in": "r²SCAN+rVV10", "before_relaxation": {"source": "a calculated one from the Alexandria database", "space_group": "P2/m", "cell": {"a": 7.622, "b": 4.404, "c": 7.872, "beta": 108.87}, "sites": [["La", "2m", 0.2649, 0, 0.7817], ["La", "2n", 0.2452, 0.5, 0.221], ["As", "1a", 0, 0, 0], ["P", "1e", 0.5, 0.5, 0], ["Te", "1f", 0, 0.5, 0.5], ["Te", "1g", 0.5, 0, 0.5]]}}, "notes_on_the_results": {"notes": ["Through its 1 As, 2 P and 3 Te, La1 shares edges with 12 La, and corners with 6 La (La–P/As/Te–La 180°). Through its 2 As, 1 P and 3 Te, La2 shares edges with 12 La, and corners with 6 La (La–P/As/Te–La 180°).", "No lower state came from starting with parallel spins."]}, "run_times": {"relaxation_and_ground_state": ["The learned potential PET-MAD, first guess at the structure, which DFT may not use (8 atoms): 13 s on 4 vCPUs (AMD EPYC).", "r²SCAN+rVV10 single point, 2 runs (8 atoms): 15 s (140 k-points, light settings) and 19 s (36 k-points, spin-polarised) on 4 vCPUs (AMD EPYC).", "r²SCAN+rVV10 single point, 3 runs (8 atoms): from 12 s (140 k-points, spin-polarised, light settings) to 14 s (384 k-points) on 16 vCPUs (AMD EPYC), summing to 39 s.", "r²SCAN+rVV10 relaxation, 2 runs (8 atoms, 4 steps): 13 s (144 k-points) and 21 s (384 k-points) on 16 vCPUs.", "r²SCAN+rVV10 single point with band energies (8 atoms, 200 k-points, bands at 269 k-points): 23 s on 16 vCPUs (AMD EPYC).", "r²SCAN+rVV10 single point with density of states (8 atoms, 80 k-points, 640-point k-mesh for the density of states): 15 s on 16 vCPUs (AMD EPYC).", "r²SCAN+rVV10+SOC single point with density of states (8 atoms, 80 k-points, 640-point k-mesh for the density of states): 47 s on 16 vCPUs (AMD EPYC).", "Together these used 45 vCPU-minutes."]}}